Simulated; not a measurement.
{"step": "CH2CH* → CH2* + CH*", "face": "CoAl(110)", "about": "Part of a network of reactions for the thermal atomic layer deposition of CoAl on itself. The slab was cut from the crystal at rev-vdW-DF2's lattice (a = 2.839 Å), and is 6.2 Å thick, with its lowest 50% of atoms held and Al and Co outermost. It's the face that NiAl and RhAl have lowest in rev-vdW-DF2, and its surface energy is 5% above that of CoAl's own lowest, (210), at the middle of the film's range of chemical potentials. In rev-vdW-DF2's tests of this slab with Cl, CO and an adatom, a finer k-mesh than the energies' moved an energy of adsorption by up to 0.02 eV (0.8%), a wider cell (where the site was the same) by 0.006 eV (0.3%), and more held layers by 0.04 eV (1.9%), where the percentages are of those energies' mean size. The clean slab has no moment in rev-vdW-DF2, but r²SCAN+rVV10 has a magnetic state that is 41 meV an atom lower, which isn't used.", "method": "Plane-wave PAW DFT in our DFT code. rev-vdW-DF2 made the structures and vibrations, from starts that learned potentials proposed, and r²SCAN+rVV10, optB88-vdW and RPBE are single points on those structures. optB88-vdW is close kin to rev-vdW-DF2, so their agreement shows little, and RPBE has no dispersion, so it binds large fragments too weakly. A star marks what is adsorbed. Each fragment is alone in its cell on a clean face, where a film that grows is crowded and rough. Energies are electronic, with no zero-point energy unless they say so. The slab is Al32Co32, with its lowest 32 atoms held, in a cell of 0.91 nm² by 22.5 Å, with a dipole correction. Its k-mesh is 2×2 shifted for structures and 3×3 shifted for energies, which are extrapolated from a Gaussian smearing of 0.2 eV. Each energy had a search for lower electronic states. rev-vdW-DF2's also tested for a magnet, and the other methods have spin only where it found one. Wavenumbers are with the slab held still, so by the reduced mass the stretch of a bond to one of its atoms is too low, by up to about half where that atom is much the lighter. Reactants and products are each at their lowest found, and apart, from runs that aren't among those timed here. Atoms count as bonded within 1.22 times the sum of their covalent radii plus 0.1 Å, and hollows of different stacking aren't told apart.", "search": "The learned potential PET-MAD began 18 scans and 40 guesses with the bonds half made, and refined the lowest, which it also tried at 24 other places. Another learned potential climbed from 32 copies of the lowest tops. DFT tried 3 of the lowest paths, and a lower one may exist. Moves between sites and conformers are taken to be faster than the step. One calculator jumped between all these structures, which is the likely cause of any warning on its trajectory's energy.", "known_errors": ["Against 15 barriers of small molecules on Ru, Rh, Ir and NiAl, derived from measurements (three are those of functionals that match molecular beams, one of them RPBE), the mean absolute error was 0.41 eV (46% of the mean size) in rev-vdW-DF2, 0.50 (55%) in r²SCAN+rVV10, 0.35 (39%) in optB88-vdW and 0.16 (18%) in RPBE. On average rev-vdW-DF2 put the 7 from the gas 0.56 eV (77%) too low, the 5 splittings on the surface 0.29 eV (31%) too low and the 3 recombinations 0.28 eV (22%) too high. In rev-vdW-DF2, 29 differences between them of over 0.2 eV (0.87 on average) were 58% off, and 86% had the right sign. So rev-vdW-DF2 missed our pass mark (0.2 eV and 25%, with differences under 50% off and 85% right in sign). RPBE met it. Trends between faces are barely tested. No measured case had a halogen, a precursor or a large ligand, or was on Mo or a silicide.", "A random 162 steps were searched again on PET-MAD alone, about three times as hard and from another seed. In rev-vdW-DF2 its top was over 0.1 eV lower (about 14% of a typical barrier) in 24, and that much higher in 11. Only 10 of the lower ones were converged saddles that lead to the products, and those were at most 0.5 eV lower.", "As a test of the program alone, VASP made r²SCAN+rVV10 single points on the same structures for 1099 steps of smaller fragments without spin. Its barriers differed from our DFT code's by a mean 0.004 eV (0.6% of their mean size), and by at most 0.03."], "outcome": "The top is a saddle that was converged on DFT's forces, with a negative curvature along its mode. DFT relaxations from its two sides gave the structures before and after it. Those could stop at 0.05 eV/Å, so either may be a shelf and no true minimum.", "top_above_the_reactants_eV": {"rev-vdW-DF2": 1.25, "r²SCAN+rVV10": 1.3, "optB88-vdW": 1.25, "RPBE": 1.31, "range": "0.06 eV, 5% of their mean size (0.05 eV without RPBE)"}, "reaction_energy_eV": {"rev-vdW-DF2": 0.18, "r²SCAN+rVV10": 0.03, "optB88-vdW": 0.26, "RPBE": 0.25, "range": "0.23 eV, 128% of their mean size (0.23 eV without RPBE)", "signs": "too near zero to tell"}, "rates": {"about": "By transition-state theory, at kT/h over the highest in free energy of the top and the two sides, with no tunnelling, diffusion or count of equivalent paths. Where two fragments meet, a constant is per site, and is to be multiplied by both coverages. The adsorbate's atoms vibrate harmonically on a rigid slab, with imaginary modes and those under 50 cm⁻¹ raised to that, which understates the entropy of what is loosely bound.", "°C": [200, 300, 400], "forward": {"rev-vdW-DF2_zero_point_change_to_the_top_eV": -0.09, "rev-vdW-DF2_prefactor_over_the_top_at_300_°C_per_s": "1.1e+13", "log10_rate_constant_per_s": {"rev-vdW-DF2": [0.7, 2.9, 4.5], "r²SCAN+rVV10": [0.1, 2.4, 4.1], "optB88-vdW": [0.7, 2.9, 4.5], "RPBE": [0.0, 2.3, 4.0], "range": [0.7, 0.6, 0.5], "range_without_RPBE": [0.6, 0.5, 0.4]}}, "backward": {"rev-vdW-DF2_zero_point_change_to_the_top_eV": 0.06, "rev-vdW-DF2_prefactor_over_the_top_at_300_°C_per_s": "3.5e+12", "log10_rate_constant_per_s": {"rev-vdW-DF2": [0.5, 2.6, 4.1], "r²SCAN+rVV10": [-1.7, 0.8, 2.6], "optB88-vdW": [1.4, 3.4, 4.8], "RPBE": [0.7, 2.8, 4.2], "range": [3.1, 2.6, 2.2], "range_without_RPBE": [3.1, 2.6, 2.2]}}}, "in_rev-vdW-DF2": {"apart": {"CH2CH*": "C to 1 Al and 2 Co; C to 1 Co", "CH2*": "C to 2 Al and 2 Co; H to 1 Co", "CH*": "C to 2 Al and 2 Co"}, "along_the_path": {"before": {"eV_against_the_top_on_the_structures_mesh": -1.24, "parting_C1–C3_Å": 1.44, "bonded": "C to 1 Al and 2 Co; C to 1 Co"}, "top": {"eV_against_the_top_on_the_structures_mesh": 0.0, "parting_C1–C3_Å": 2.08, "bonded": "C to 2 Al and 2 Co; C to 1 Al and 1 Co"}, "after": {"eV_against_the_top_on_the_structures_mesh": -0.94, "parting_C1–C3_Å": 2.9, "bonded": "C to 2 Al and 2 Co; C to 1 Al and 2 Co"}}, "at_the_top": {"bonds_to_the_slab_Å": {"C1–Co(s)": [1.86, 1.86], "C1–Al(s)": [2.3, 2.53], "C3–Co(s)": [1.98], "C3–Al(s)": [2.11]}, "own_bonds_Å": {"C1–H2": 1.1, "C3–H4": 1.1, "C3–H5": 1.1}, "bader_charge_e": -1.44, "bader_charges_e": {"C1": -0.83, "H2": 0.07, "C3": -0.73, "H4": 0.01, "H5": 0.03}, "work_function_eV": {"clean": 5.0, "with_it": 4.63}, "d_band_centre_of_the_bonded_atoms_when_clean_eV": -0.72, "largest_move_of_a_slab_atom_Å": 0.15, "wavenumbers_cm-1": "319i 145 211 395 494 573 593 675 759 811 891 1353 2900 3004 3018", "structure_Å": "C1 0.00 0.00 1.17; H2 0.07 -0.22 2.24; C3 0.21 2.03 1.56; H4 -0.77 2.05 2.07; H5 1.01 2.08 2.32; Al(s) 1.60 -1.18 0.01; Al(s) -1.85 1.21 -0.07; Co(s) -0.88 -1.03 -0.12; Co(s) 0.73 1.12 -0.12; Al(s) -0.14 3.50 0.10"}}, "run_times": ["a search for a fragment's poses with the learned potential PET-MAD (69 atoms): 129 s on 16 vCPUs (Intel Xeon).", "a search for a step's saddles with the learned potential PET-MAD (69 atoms): 374 s on 16 vCPUs (AMD EPYC).", "rev-vdW-DF2 search for a saddle and its ends in our DFT code, with the learned potential PET-MAD choosing the steps, 2 runs (69 atoms): 326 to 505 s each on 16 vCPUs (AMD EPYC).", "rev-vdW-DF2 relaxation of a slab in our DFT code (64 atoms): 17 s on 16 vCPUs (AMD EPYC).", "rev-vdW-DF2 single point on a slab in our DFT code, with a search for lower electronic states, 3 runs (64 to 69 atoms): 11 to 392 s each on 16 vCPUs (AMD EPYC).", "r²SCAN+rVV10 single point on a slab in our DFT code, with a search for lower electronic states, 2 runs (64 to 69 atoms): 62 to 137 s each on 16 vCPUs (AMD EPYC).", "optB88-vdW single point on a slab in our DFT code, with a search for lower electronic states, 2 runs (64 to 69 atoms): 23 to 53 s each on 16 vCPUs (AMD EPYC).", "RPBE single point on a slab in our DFT code, with a search for lower electronic states, 2 runs (64 to 69 atoms): 15 to 35 s each on 16 vCPUs (AMD EPYC).", "searches for saddles and their ends with a learned potential, and not DFT (69 atoms): 21 s on one shared H100.", "rev-vdW-DF2 force constants of an adsorbate by finite differences in our DFT code (69 atoms): 335 s on 16 vCPUs (AMD EPYC)."]}